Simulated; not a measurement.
{"formula": "Rb2KPdO2", "space_group": "Pnnm", "property": "orbital make-up of the electronic states", "method": {"name": "r²SCAN+rVV10, with Löwdin's projections of the states", "program": "our DFT code", "known_error": "In our tests on 61 crystals, our DFT code and VASP agreed within 0.05 eV on a centre and 1 point on a share nine times in ten, but another choice of orbitals often changes a share by 10 to 60% of itself, and typically moves a centre by 0.1 eV, or by 0.3 for an early metal's d and 0.7 for a metal's p."}, "notes": ["Our DFT code projects the states on free atoms' orbitals, made orthogonal by Löwdin's method, and our own script averages over energy, so counts and shares are approximate.", "The remaining notes are on the crystal's structure and ground state.", "Without a U, the gap in r²SCAN+rVV10 of a compound with moments on an open d shell can be several times too narrow.", "r²SCAN+rVV10 can choose the wrong magnetic order, or give one to a crystal that really has none."], "caution": "The crystal's structure or ground state is in some doubt; see the notes after the results.", "structure": {"cell": {"a": 5.994, "b": 10.816, "c": 4.311}, "sites": [["Rb", "4g", 0.3793, 0.2393, 0], ["K", "2a", 0, 0, 0], ["Pd", "2c", 0, 0.5, 0], ["O", "4g", 0.2644, 0.6045, 0]], "relaxed_in": "r²SCAN+rVV10", "starting_structure": "a calculated one from the Alexandria database"}, "values": {"filled_shells": null, "shares_of_the_band_edges_percent": null}, "ground_state": {"method": "r²SCAN+rVV10", "program": "our DFT code", "energy_above_hull_meV_per_atom": 85, "magnetic_order": "antiferromagnetic"}, "notes_on_the_results": {"notes": ["A run for this analysis departs from the ground state's: the bands overlap by at least 0.04 eV where they had a gap of 0.31, though this report still divides filled states from empty ones at the valence-band top. So one of the two isn't converged, or they are in different states. For that reason its figures, which follow, don't count as the crystal's values. Filled states per atom, of the shells that this analysis covers, with their centre, and in brackets their mean energies around the 10% and the 90% mark: Rb 4p, 5.9 electrons at −11.86 eV (−12.27 to −11.60); K 3p, 5.9 electrons at −14.64 eV (−14.93 to −14.42); Pd 4d, 9.0 electrons at −2.46 eV (−4.53 to −0.62); O 2p, 5.2 electrons at −2.80 eV (−4.75 to −0.73). Energies are from the valence-band top, and states are counted down to −12 eV, or −17 for Rb 4p and K 3p. A shell may have gaps between its marks, and a little weight in a distant band can pull either one far out.", "A run for this analysis departs from the ground state's: the bands overlap by at least 0.04 eV where they had a gap of 0.31, though this report still divides filled states from empty ones at the valence-band top. So one of the two isn't converged, or they are in different states. For that reason its figures, which follow, don't count as the crystal's values. States within 0.3 eV of the valence-band top: 48% Pd 4d, 46% O 2p and 6% in other orbitals. The highest filled state itself is 47% O 2p, 47% Pd 4d and 6% in other orbitals. States within 0.3 eV of the conduction-band bottom: 48% O 2p, 47% Pd 4d and 5% in other orbitals. The lowest empty state itself is 48% O 2p, 47% Pd 4d and 6% in other orbitals. The analysis covers only Pd 4d and O 2p, so any other shell, such as the s of Rb, K and Pd, counts among the other orbitals, however large its part.", "The remaining notes are on the crystal's structure and ground state.", "A non-collinear magnetic order, of which none was calculated, is likely to be lower."]}, "run_times": {"this_property": ["Our DFT code, r²SCAN+rVV10 single point with density of states, 2 runs (24 atoms, 320-point k-mesh for the density of states, spin-polarised): 2.6 min (75 k-points) and 3.3 min (144 k-points) on 16 vCPUs (Intel Xeon)."]}}